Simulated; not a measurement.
{"formula": "Cu2HfTe3", "space_group": "P2_1/m", "property": "one free layer's structure and bands, and the energy to peel it off the crystal", "method": {"name": "r²SCAN+rVV10, with HSE06 for the gap that is marked so", "program": "dft", "known_error": "In our tests its exfoliation energies lay within the wide scatter of measurements for three crystals and 35% under the one measurement for a fourth, the gaps of 11 monolayers were on average a fifth narrower than tunnelling spectra give on a substrate (which itself narrows them), and the ionisation energies of three dichalcogenides were within 0.15 eV of the usual values on a substrate, so that with the narrow gaps their affinities came out 0.4 to 0.6 eV too large, while wide-gap BN's ionisation energy was 1.5 eV too small. Those tests were all without HSE06."}, "notes": ["The layer's other figures leave out spin–orbit coupling.", "The shortest contact between the crystal's layers is Te–Te.", "The layer was relaxed with about 14 Å of vacuum between its images, keeping its symmetry, and wasn't tested for distortions or unstable vibrations. Its cell is converged to about 0.3% by its stress, with any steps made between relaxations in fixed cells.", "The space group and the ground state are the bulk crystal's, as are the sizes of the errors in the later notes, though their warnings about the method hold for the layer too.", "The remaining notes are on the crystal's structure and ground state.", "r²SCAN+rVV10 puts Cu's and Ag's filled d levels too high, so such a compound's gap is typically 0.6 to 1.1 eV too narrow, and can close."], "caution": "Some of these results are doubtful; see the notes after them.", "structure": {"free_layer": {"layer_group_in_its_standard_setting": "p2_1/m11", "cell": {"a": 3.962, "b": 11.281, "gamma": 90.0}, "columns": ["element", "x", "y", "height_Å"], "atoms": [["Cu", 0.75, 0.9638, -0.735], ["Cu", 0.25, 0.4159, -0.06], ["Cu", 0.75, 0.5841, 0.06], ["Cu", 0.25, 0.0362, 0.735], ["Hf", 0.75, 0.2141, -0.241], ["Hf", 0.25, 0.7859, 0.241], ["Te", 0.25, 0.0821, -1.891], ["Te", 0.75, 0.7505, -1.776], ["Te", 0.75, 0.4123, -1.768], ["Te", 0.25, 0.5877, 1.768], ["Te", 0.25, 0.2495, 1.776], ["Te", 0.75, 0.9179, 1.891]], "relaxed_in": "r²SCAN+rVV10"}, "bulk_crystal": {"cell": {"a": 7.625, "b": 3.962, "c": 10.569, "beta": 105.32}, "sites": [["Cu", "2e", 0.0422, 0.25, 0.4316], ["Cu", "2e", 0.5823, 0.25, 0.0865], ["Hf", "2e", 0.2322, 0.25, 0.7061], ["Te", "2e", 0.5893, 0.25, 0.8372], ["Te", "2e", 0.7238, 0.25, 0.4936], ["Te", "2e", 0.9391, 0.25, 0.1727]], "relaxed_in": "r²SCAN+rVV10", "starting_structure": "a calculated one from the Alexandria database"}}, "values": {"exfoliation_energy_meV_per_Å2": 18.4, "exfoliation_energy_meV_per_atom": 69, "exfoliation_energy_from_a_better_stacking_meV_per_Å2": 19.3, "layer_band_gap_eV": 0.16, "layer_gap_is_direct": true, "layer_valence_top_at": "Γ", "layer_conduction_bottom_at": "Γ", "layer_band_gap_hse06_eV": 0.57, "layer_band_gap_with_spin_orbit_eV": 0.18, "layer_ionisation_energy_eV": 4.36, "layer_electron_affinity_eV": 4.2, "layer_magnetic_order": "none", "layer_thickness_between_outermost_nuclei_Å": 3.78, "layer_strain_when_freed_percent": 0.0, "layer_spacing_in_the_crystal_Å": 6.89, "shortest_contact_between_layers_Å": 3.98}, "ground_state": {"method": "r²SCAN+rVV10", "program": "dft", "energy_above_hull_meV_per_atom": 19, "magnetic_order": "none"}, "notes_on_the_results": {"notes": ["By an estimate from runs of rigid layers, the crystal would gain 0.9 meV/Å² by sliding its layers to another stacking.", "Where the edges lie is less sure than the gap, since other valleys may come close.", "In HSE06, by the DFT code, at the same positions and without spin–orbit coupling, the layer's gap is 0.57 eV, direct or nearly so. The crystal's gap in HSE06 is 0.48 eV.", "In the DFT code's r²SCAN+rVV10, the layer's gap is 0.18 eV with spin–orbit coupling and 0.16 eV without. The gaps alone don't show whether it has inverted the bands.", "The remaining notes are on the crystal's structure and ground state.", "The crystal lies 19 meV per atom above another structure of this formula, a measured one (COD 1540222) in space group C2/m."]}, "run_times": {"this_property": ["r²SCAN+rVV10 single point, 10 runs (12 atoms): from 14 s (70 k-points, cell with vacuum) to 2.5 min (700 k-points) on 16 vCPUs (Intel Xeon), summing to 11 min.", "r²SCAN+rVV10 single point, 2 runs (12 atoms, cell with vacuum): 23 s (20 k-points) and 26 s (24 k-points) on 4 vCPUs (Intel Xeon).", "r²SCAN+rVV10 relaxation in a fixed cell, 3 runs (12 atoms, 70 k-points, cell with vacuum): from 24 s to 54 s (both of those: 6 steps) on 16 vCPUs (Intel Xeon), summing to 1.8 min.", "r²SCAN+rVV10 single point with band energies, 4 runs (12 atoms, 24 k-points, cell with vacuum): from 14 s (bands at 11 k-points) to 35 s (bands at 64 k-points) on 16 vCPUs (Intel Xeon), summing to 92 s.", "HSE06 single point with band energies, 2 runs (12 atoms, 10 k-points, cell with vacuum): 37 s (bands at 5 k-points) and 43 s (bands at 2 k-points) on 32 vCPUs (Intel Xeon).", "HSE06 single point with band energies, 3 runs (12 atoms, 48 k-points): from 35 s (bands at 9 k-points) to 45 s (bands at 10 k-points) on 16 vCPUs, summing to 2.0 min.", "HSE06 single point (12 atoms, 10 k-points, cell with vacuum): 24 s on 32 vCPUs (Intel Xeon).", "HSE06 single point (12 atoms, 48 k-points): 18 s on 16 vCPUs (AMD EPYC).", "r²SCAN+rVV10+SOC single point with band energies, 2 runs (12 atoms, 20 k-points, cell with vacuum): 31 s (with a search for the band edges over many further k-points) and 45 s (bands at 12 k-points) on 16 vCPUs.", "Together these used 5.8 vCPU-hours."]}}